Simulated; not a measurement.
{"formula": "HfSiO4", "space_group": "I4_1/amd", "property": "point defect", "of": {"defect": "Cl on O's site"}, "method": {"name": "r²SCAN supercell at one k-point, searched from several starting structures in PBEsol, corrected for its size, and set against HSE06's band edges, with the energies of the states that are stable or nearly so from a larger supercell of 252 atoms", "program": "VASP 6.6.1, with our DFT code for the band edges and the permittivity, and pydefect 0.10.1 for the correction", "known_error": "Twenty donors' levels were 0.15 eV from measured ones on average, but the seven deeper than 0.1 eV were 0.4 off and the worst 1.4; formation energies were 0.5 eV off for Schottky and Frenkel pairs, nearly all in halides, and a like calculation of neutral oxygen vacancies was 0.8 eV off; those tests had no larger supercell."}, "notes": ["Charges from +1 to −1 were calculated, in a supercell of 96 atoms whose images lie 11.1 Å apart. There, at one mean-value k-point, away from Γ, VASP relaxed nine defect structures with PBEsol, and then, with r²SCAN, the best at each charge that the defect held. A relaxation stops, often at its first step in the second functional, once it is predicted to gain under 4 meV more in the first or 8 meV in the second, and that gain is counted. One that runs out of steps may have up to 50 meV left. The size correction (after Kumagai and Oba) uses a static permittivity of 11.6.", "The remaining notes are on the crystal's structure and ground state.", "The gap in r²SCAN is typically 20 to 30% too narrow, by our tests."], "caution": "Some of these results are doubtful; see the notes after them.", "values": {"host_band_gap_eV": 7.24, "stable_charges": [1, -1], "transition_levels": [{"charges": "+1/-1", "above_valence_band_eV": 5.03, "below_conduction_band_eV": 2.21}], "formation_energy_with_fermi_level_at_valence_band_top_eV": {"+1": -1.11, "0": 4.2, "-1": 8.96}, "formation_energy_with_fermi_level_in_mid_gap_eV": 2.51, "growth_for_these_energies": {"favours_the_defect": "most", "chemical_potentials_from_elements_at_0_K_eV": {"Cl": -2.0, "O": -4.53}, "in_equilibrium_with": ["elemental Si", "solid HfCl₄ from the Materials Project"]}, "capture_of_a_carrier": {"charge_before": -1, "captures": "hole", "zero_phonon_line_eV": 4.76, "relaxation_energy_eV": 1.69, "mean_phonon_energy_meV": 82, "huang_rhys_factor": 20.5, "classical_barrier_to_nonradiative_capture_eV": 1.4, "emission_peak_if_radiative_eV": 3.07, "emission_width_at_300_K_eV": 0.91}}, "structure": {"origin_choice": 2, "cell": {"a": 6.582, "c": 5.971}, "sites": [["Hf", "4a", 0, 0.75, 0.125], ["Si", "4b", 0, 0.25, 0.375], ["O", "16h", 0, 0.0654, 0.1949]], "relaxed_in": "r²SCAN", "starting_structure": "a measured one from the Crystallography Open Database"}, "ground_state": {"method": "r²SCAN", "program": "our DFT code", "energy_above_hull_meV_per_atom": 0, "magnetic_order": "none"}, "notes_on_the_results": {"notes": ["Aligned by the mean electrostatic potential, HSE06's valence-band top lies 0.81 eV below r²SCAN's, and its conduction-band bottom 0.50 eV above r²SCAN's, whose gap is 5.94 eV with the supercell's settings. These values leave out spin–orbit coupling, which hardly changes the ground state's gap. Unless it is said below, a deep level stays put while those edges move, so its depth changes by that edge's shift.", "With r²SCAN, VASP also relaxed the states that are stable or nearly so in a larger supercell, of 252 atoms whose images lie 14.5 Å apart, and corrected them likewise. That changed their energies by −0.08 eV at +1, −0.10 eV at 0 and −0.08 eV at −1. The results include those changes, while the structures, the relaxation that follows a capture and any other state's energy are the first cell's. Counting from the valence-band top, the first cell alone gave (+1/−1) at 5.03 eV.", "The level (+1/−1) takes more than one electron at once (negative U), and there the charge 0 lies 0.27 eV higher.", "At a charge of +1, it has 1 Si at 2.04 Å and 2 Hf at 2.41 to 2.55 Å, where O had 1 Si at 1.62 Å and 2 Hf at 2.12 to 2.26 Å. At a charge of −1, it has 2 Hf at 2.34 to 2.52 Å, 6 O at 2.57 to 2.81 Å and 1 Si at 2.63 Å, where O had 1 Si at 1.62 Å, 2 Hf at 2.12 to 2.26 Å and 6 O at 2.43 to 2.83 Å, and one Si atom has moved 1.1 Å away from the defect's site.", "At a charge of −1 the defect can capture a hole from the valence-band top, which frees 4.76 eV. The atoms then move, by 2.3 amu^½ Å in mass-weighted distance, and give 1.69 eV to phonons, so the emission peaks at 3.07 eV. Of that relaxation, 0.29 eV is the correction for the cell's size, mostly for the ions' polarisation beyond it. The motion and its forces are only those within the cell. By the forces that set off that motion, the phonons' mean energy is 82 meV, and so the Huang–Rhys factor is 21. That makes the band 0.88 eV wide at half its height in the cold, and 0.91 eV at 300 K. The two states' parabolas cross 1.4 eV up, which is the classical barrier to capture without light. Any error in HSE06's gap passes into these energies. This capture is at the level (0/−1), 4.76 eV above the valence-band top and 2.48 eV below the conduction-band bottom. That isn't among the levels above, since the state at a charge of 0 misses being stable by 0.27 eV where it comes nearest. In that state, with one unpaired electron and 35% of the atoms' spin on one Si, it has 2 Hf at 2.37 to 2.53 Å, 1 Si at 2.44 Å and 6 O at 2.57 to 2.82 Å, where O had 1 Si at 1.62 Å, 2 Hf at 2.12 to 2.26 Å and 6 O at 2.43 to 2.83 Å, and one Si atom has moved 1.0 Å away from the defect's site. Stiff modes rule the phonons' mean energy, so the Huang–Rhys factor is a lower bound. The hole is taken from its band's edge, though by this method it first traps itself in this crystal, by 0.36 eV, which would lower the zero-phonon line by as much. In our tests in GaN, this method's emission peaks were 0.15 to 0.9 eV too low.", "Cl₂ and O₂ are taken as no richer than at 1000 K and 1 bar, and all else is at 0 K. With the Fermi level less than 1.11 eV above the valence-band top its energy is below zero, so it would form until it had pushed the Fermi level back.", "Only the nearest neighbours are listed, so longer bonds may be left out. HSE06 often makes so wide a gap too narrow, by a few tenths of an eV or, in the widest, by over 2 eV, so levels may lie further from one edge or both than is given, and one just inside the true gap may be missed. The edges' error also passes into the formation energies of charged states, and of those with a shallow or localised carrier."]}, "run_times": {"this_property": ["Our DFT code, r²SCAN single point (12 atoms, 4×4×4 k-mesh): 4 s on 4 vCPUs (AMD EPYC 9R45).", "Our DFT code, HSE06 single point with band energies (12 atoms, 45 k-points, bands at 6 k-points): 41 s on 16 vCPUs (AMD EPYC).", "Our DFT code, r²SCAN single point with band energies (12 atoms, 192 k-points, bands at 4 k-points): 10 s on 4 vCPUs (AMD EPYC).", "Our DFT code, r²SCAN DFPT Γ-point phonons, permittivity and Born charges with their ground state (12 atoms, 4×4×4 k-mesh, further k-points of its own for the field's response): 31 s on 4 vCPUs (AMD EPYC 9R45).", "pydefect, finite-size charge corrections, 14 runs: 2 to 3 s each on 4 vCPUs (AMD EPYC), summing to 36 s.", "Its runs, timed or not, include those on the perfect crystal, and any on an element, but not those behind its hull of competing phases."]}}